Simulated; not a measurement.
{"formula": "FeSbSe", "space_group": "P2_1/c", "property": "a calculation that gave no result", "of": {"calculation": "a core-hole calculation", "settings": {"element": "Se", "functional": "hse06"}}, "method": {"name": "a core-hole calculation in HSE06, for the crystal as relaxed in r²SCAN", "program": "dft"}, "caution": "The crystal's structure or ground state is in some doubt; see the notes after the results.", "structure": {"cell": {"a": 6.205, "b": 6.099, "c": 6.211, "beta": 113.35}, "sites": [["Fe", "4e", 0.2096, 0.0089, 0.202], ["Sb", "4e", 0.3569, 0.638, 0.1248], ["Se", "4e", 0.1461, 0.1376, 0.8278]], "relaxed_in": "r²SCAN", "starting_structure": "a calculated one from the Materials Project"}, "ground_state": {"method": "r²SCAN", "program": "dft", "energy_above_hull_meV_per_atom": 137, "magnetic_order": "none"}, "notes_on_the_results": {"notes": ["It was stopped before it finished.", "The remaining notes are on the crystal's structure and ground state.", "Without spin–orbit coupling, a narrow gap in r²SCAN of a compound of Sb, Te, Hg or Tl can be too wide as well as too narrow."]}, "run_times": {"this_calculation": ["HSE06 single point (12 atoms, 36 k-points): 19 s on 16 vCPUs (AMD EPYC).", "r²SCAN DFPT permittivity and Born charges with their ground state (12 atoms, 150 k-points, further k-points of its own for the field's response): 59 s on 16 vCPUs (AMD EPYC).", "pydefect, image-charge correction: 2 s on 4 vCPUs (AMD EPYC).", "HSE06 ΔSCF core-level binding energy from a ground state and a spin-polarised core-hole run, unfinished (48 atoms, 9 k-points): 6.0 h on 32 vCPUs (AMD EPYC).", "Together these used 192 vCPU-hours."]}}